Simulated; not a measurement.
{"material": "amorphous Si₉₅Mg₅ oxynitride with 95% N", "family": "silicate glasses and oxynitrides", "design": {"base": "Si", "second": "Mg", "second_percent": 5, "third": null, "third_percent": 0, "fourth": null, "fourth_percent": 0, "nitrogen": 95}, "nominal_atomic_percent": {"Mg": 2.15, "N": 54.09, "O": 2.85, "Si": 40.91}, "method": "One cell of this glass, which learned potentials quenched from the melt and DFT then relaxed. One cell's values scatter about the glass's. Springs kept the hot anions from pairing. So fast a quench leaves more disorder than a real glass has, and the composition may really crystallise or unmix. VASP then calculated the cells in r²SCAN+rVV10 at one k-point, without spin. A cell counts as relaxed if no force is over 0.15 eV/Å. A learned potential proposes how the ions follow a strain or a field, and directions in which it slides are pinned. That can leave one cell's modulus a fifth too high. The moduli are Voigt's averages, an upper bound. Neighbours are counted within 1.32 times the cation's usual distance to its three nearest anions, and their means are over the cations. The mean bond length averages each kind of bond's median. The formation energy is from the elements' crystals and molecules, whose runs had their own cutoff and k-meshes, with no correction. The electrons' responses are plain r²SCAN's. The spectrum is of independent electrons on a finer mesh, with the empty bands raised by HSE06's shift. Tauc's line is fitted where α is 30,000 to 200,000 per cm, and no gap is given where it ends well below the cells' lowest transitions. The index is at 633 nm, from ε∞ in a finite field, with that spectrum's dispersion.", "check_against_measurements": {"summary": "Against measurements on dense films and bulk glasses of oxides and oxynitrides, this method's mean error, and its root-mean-square error in a change, were: density 1% low and 5% (45 cases); Young's modulus 18% low and 21% (29 cases); index 1% high and 3% (34 cases); dielectric constant κ 3% low and 37% (76 cases); Tauc gap 13% low and 23% (31 cases, and 1 with no value). Over amorphous materials of all sorts, they were 1% high and 2% for 50 bond lengths, and 1% high and 13% for 53 coordination numbers. No formation energy or thermal conductivity was compared.", "properties": {"density": {"bar": "met", "least_change_taken_as_resolved": "12%"}, "Young's modulus": {"bar": "missed, with an error in a change of 21% (23% among films), against a bar of 11% and 64% for predicting no change", "least_change_taken_as_resolved": "26%"}, "refractive index": {"bar": "missed, with an error in a change of 4.1% among films, against a bar of 3.5% and 19% for predicting no change", "least_change_taken_as_resolved": "7%"}, "dielectric constant κ": {"bar": "missed, with an error in a change of 37% (45% among films), against a bar of 15% and 90% for predicting no change", "least_change_taken_as_resolved": "45%"}, "Tauc gap": {"bar": "missed, with an error in a change of 23%, against a bar of 9% and 39% for predicting no change", "least_change_taken_as_resolved": "26%"}, "mean bond length": {"bar": "missed, with an error in a change of 2.7% among films, against a bar of 2% and 22% for predicting no change", "least_change_taken_as_resolved": "4%"}, "mean coordination number": {"bar": "missed, with an error in a change of 13% (15% among films), against a bar of 10% and 69% for predicting no change", "least_change_taken_as_resolved": "17%"}}}, "atoms_in_the_cell": {"Mg": 2, "N": 54, "O": 3, "Si": 41}, "density_g_per_cm3": 2.983, "youngs_modulus_gpa": 249.746, "mean_coordination": 4.0, "mean_bond_length_angstrom": 1.748, "formation_energy_ev_per_atom": -1.192, "static_dielectric_constant": 7.883, "refractive_index": 2.0, "tauc_gap_ev": 4.113, "bulk_modulus_gpa": 163.534, "shear_modulus_gpa": 100.262, "electronic_dielectric_constant": 3.89, "hse06_gap_between_levels_at_gamma_ev": 4.201, "failures": [], "structure_from_the_learned_potential": {"cubic_cell_side_angstrom": 10.38, "positions_angstrom": {"Mg": [[3.325, 4.233, 8.409], [8.249, 0.256, 3.274]], "N": [[6.93, 7.351, 9.152], [1.826, 2.017, 2.845], [9.123, 3.766, 7.371], [4.165, 1.08, 3.934], [5.09, 0.34, 8.384], [9.752, 4.095, 9.984], [7.882, 9.472, 7.397], [3.422, 1.14, 0.347], [8.188, 7.003, 6.042], [5.493, 7.815, 1.658], [6.38, 9.685, 3.079], [2.199, 7.182, 3.648], [1.322, 6.926, 9.282], [7.214, 1.844, 7.694], [0.27, 3.499, 5.079], [0.017, 8.248, 6.827], [4.223, 5.676, 2.92], [1.253, 3.2, 7.845], [2.71, 4.235, 4.184], [5.568, 7.964, 6.891], [9.868, 3.573, 2.367], [0.777, 1.892, 0.137], [0.643, 5.875, 1.478], [6.034, 10.362, 5.711], [1.922, 9.805, 4.116], [4.535, 8.228, 4.296], [4.349, 2.914, 2.017], [0.162, 8.416, 2.516], [3.731, 5.915, 6.044], [9.989, 0.958, 7.149], [10.067, 6.121, 4.096], [3.377, 8.421, 8.445], [3.622, 9.723, 2.094], [4.507, 5.902, 8.634], [0.457, 5.812, 6.717], [2.072, 1.727, 5.685], [7.096, 1.744, 3.856], [2.206, 4.338, 10.099], [6.895, 6.575, 3.525], [9.463, 9.861, 4.791], [5.578, 5.426, 0.67], [8.327, 6.024, 1.02], [2.233, 0.66, 8.327], [5.64, 2.638, 9.951], [6.838, 3.949, 2.172], [3.011, 7.031, 0.654], [4.839, 3.415, 7.331], [8.078, 4.384, 4.511], [3.525, 9.806, 6.216], [10.068, 0.398, 2.146], [7.036, 4.565, 8.858], [1.394, 9.473, 0.057], [9.207, 6.402, 8.776], [5.344, 3.817, 4.543]], "O": [[9.136, 8.616, 0.182], [6.332, 5.435, 6.233], [5.879, 0.114, 0.56]], "Si": [[7.36, 5.86, 5.058], [6.95, 5.648, 1.968], [3.559, 10.024, 7.87], [5.265, 9.51, 1.674], [0.686, 6.853, 2.892], [4.984, 4.539, 6.081], [9.429, 9.688, 6.495], [1.942, 0.691, 10.042], [10.364, 9.301, 1.074], [1.745, 2.877, 4.417], [9.674, 4.851, 1.146], [4.206, 7.047, 7.489], [0.288, 4.139, 6.692], [3.435, 1.34, 2.226], [8.42, 7.219, 10.076], [4.956, 1.059, 9.966], [5.845, 0.694, 4.173], [8.808, 2.129, 7.38], [5.993, 5.887, 9.342], [0.918, 3.384, 9.631], [0.295, 9.747, 3.631], [3.045, 8.71, 3.403], [6.53, 0.279, 7.335], [6.861, 3.366, 3.819], [8.715, 4.744, 8.752], [9.684, 4.369, 3.964], [4.96, 9.028, 5.734], [5.958, 7.983, 3.323], [7.23, 7.843, 7.403], [4.393, 6.512, 1.448], [0.395, 2.025, 1.869], [1.322, 1.57, 7.211], [6.14, 3.152, 8.358], [0.254, 6.948, 8.014], [2.947, 0.465, 5.005], [1.8, 5.871, 0.208], [4.178, 3.999, 3.314], [5.574, 3.575, 1.019], [3.164, 5.95, 4.365], [2.388, 8.129, 9.811], [9.892, 6.905, 5.709]]}}, "structure_relaxed_by_dft": {"cubic_cell_side_angstrom": 10.372, "positions_angstrom": {"Mg": [[3.32, 4.229, 8.396], [8.245, 0.247, 3.268]], "N": [[6.912, 7.349, 9.156], [1.818, 2.023, 2.839], [9.116, 3.764, 7.357], [4.167, 1.076, 3.934], [5.076, 0.338, 8.379], [9.745, 4.101, 9.967], [7.88, 9.46, 7.393], [3.413, 1.149, 0.338], [8.174, 7.008, 6.028], [5.494, 7.811, 1.647], [6.375, 9.674, 3.079], [2.196, 7.176, 3.64], [1.317, 6.923, 9.28], [7.205, 1.836, 7.696], [0.275, 3.496, 5.073], [0.022, 8.241, 6.81], [4.218, 5.675, 2.91], [1.256, 3.199, 7.84], [2.724, 4.231, 4.192], [5.558, 7.959, 6.9], [9.857, 3.575, 2.364], [0.766, 1.892, 0.136], [0.645, 5.864, 1.483], [6.03, 10.344, 5.714], [1.926, 9.801, 4.103], [4.534, 8.21, 4.289], [4.347, 2.908, 2.014], [0.156, 8.409, 2.515], [3.727, 5.913, 6.045], [9.983, 0.96, 7.139], [10.064, 6.118, 4.097], [3.367, 8.412, 8.442], [3.63, 9.731, 2.084], [4.5, 5.891, 8.631], [0.456, 5.807, 6.716], [2.071, 1.726, 5.681], [7.102, 1.738, 3.862], [2.211, 4.33, 10.09], [6.888, 6.559, 3.517], [9.462, 9.873, 4.79], [5.584, 5.419, 0.673], [8.32, 6.021, 1.012], [2.219, 0.654, 8.318], [5.646, 2.634, 9.946], [6.833, 3.942, 2.177], [3.011, 7.024, 0.653], [4.831, 3.402, 7.321], [8.078, 4.381, 4.521], [3.515, 9.787, 6.209], [10.06, 0.398, 2.142], [7.027, 4.563, 8.845], [1.391, 9.47, 0.07], [9.188, 6.406, 8.76], [5.354, 3.817, 4.538]], "O": [[9.121, 8.619, 0.177], [6.324, 5.432, 6.231], [5.881, 0.128, 0.563]], "Si": [[7.352, 5.857, 5.053], [6.947, 5.641, 1.964], [3.548, 10.014, 7.864], [5.272, 9.507, 1.668], [0.683, 6.848, 2.889], [4.976, 4.53, 6.075], [9.424, 9.686, 6.494], [1.931, 0.693, 10.034], [10.347, 9.297, 1.077], [1.748, 2.878, 4.413], [9.664, 4.85, 1.141], [4.192, 7.04, 7.494], [0.291, 4.133, 6.686], [3.423, 1.337, 2.225], [8.404, 7.219, 10.065], [4.947, 1.063, 9.956], [5.845, 0.695, 4.182], [8.795, 2.13, 7.361], [5.987, 5.881, 9.337], [0.916, 3.382, 9.624], [0.299, 9.743, 3.63], [3.045, 8.703, 3.389], [6.521, 0.268, 7.34], [6.869, 3.361, 3.826], [8.704, 4.743, 8.734], [9.678, 4.368, 3.963], [4.953, 9.012, 5.732], [5.958, 7.97, 3.315], [7.223, 7.83, 7.399], [4.394, 6.505, 1.438], [0.385, 2.029, 1.864], [1.315, 1.567, 7.202], [6.134, 3.146, 8.348], [0.253, 6.946, 8.01], [2.949, 0.464, 5.003], [1.799, 5.861, 0.211], [4.187, 3.996, 3.312], [5.578, 3.564, 1.023], [3.168, 5.953, 4.362], [2.381, 8.125, 9.81], [9.879, 6.897, 5.706]]}}, "run_times": ["melt and quench on the learned potential PET-MAD-S 1.6 (with VASP's single points, to correct its pressure), 6 runs (99 to 100 atoms): 6,410 to 7,609 s each on 4 vCPUs (AMD EPYC).", "r²SCAN+rVV10 relaxation in VASP, 6 runs (99 to 100 atoms): 210 to 352 s each on 16 vCPUs (AMD EPYC, Intel Xeon).", "r²SCAN response to a field in VASP, 4 runs (100 atoms): 595 to 1,010 s each on 16 vCPUs (AMD EPYC, Intel Xeon).", "r²SCAN+rVV10 force constants in VASP, 4 runs (100 atoms): 359 to 501 s each on 16 vCPUs (AMD EPYC, Intel Xeon).", "r²SCAN+rVV10 elastic constants in VASP, 6 runs (99 to 100 atoms): 454 to 1,058 s each on 16 vCPUs (AMD EPYC, Intel Xeon).", "HSE06 levels in VASP, 4 runs (100 atoms): 85 to 123 s each on 16 vCPUs (AMD EPYC, Intel Xeon).", "r²SCAN optical spectrum in VASP, 4 runs (100 atoms): 371 to 705 s each on 16 vCPUs (AMD EPYC)."]}